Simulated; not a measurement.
{"formula": "LiYbW2O8", "space_group": "P2/c", "property": "relaxed structure and ground state", "method": {"name": "r²SCAN+D4", "program": "dft", "in_general": "The crystal is relaxed with density functional theory in a plane-wave PAW code, using r²SCAN+D4, with spin. That is r²SCAN, a meta-GGA functional, with the D4 correction for dispersion forces. DFT starts from a learned potential's guess (PET-MAD or PET-OMat) where that lies near the starting structure, and from the starting structure too where the guess goes far. A few collinear magnetic orders are tried wherever a moment survives, and the relaxation keeps the starting symmetry unless such an order lowers it. All this is at 0 K, for perfectly ordered crystals, without zero-point energy, spin–orbit coupling or a Hubbard U. D4 adds an attraction between pairs of atoms, whose strength goes by their elements, their numbers of neighbours and their estimated charges, and a term for triples. For many elements the pairs' strength can change abruptly with the number of neighbours, which put steps of up to 40 meV per atom in the energies of their measured crystals as we scaled the cells. Such steps turned up with Be, Na, Mg, K, Ca, Cr, Mn, Fe, Co, Ni, Rb, Sr, Tc, Ru, Pd, In, Sn, Cs, Ba, Eu, Re, Os, Tl and Pb, though seldom with some of them. Smaller ones, of up to about 7 meV per atom, also turned up with some of the other elements, most often Mo and W.", "caveats": ["r²SCAN binds trivalent Yb too weakly, by about 0.6 eV for each Yb atom beyond its usual error, and divalent YbCl₂ by 0.4, in our tests against measurement. It also puts Yb's filled 4f levels too high, which narrows the gap of a compound of divalent Yb or closes it."]}, "notes": ["r²SCAN binds trivalent Yb too weakly, by about 0.6 eV for each Yb atom beyond its usual error, and divalent YbCl₂ by 0.4, in our tests against measurement. It also puts Yb's filled 4f levels too high, which narrows the gap of a compound of divalent Yb or closes it."], "caution": "Some of these results are doubtful; see the notes after them.", "structure": {"cell": {"a": 4.954, "b": 5.833, "c": 10.805, "beta": 114.63}, "sites": [["Li", "2e", 0, 0.2293, 0.25], ["Yb", "2f", 0.5, 0.8149, 0.25], ["W", "4g", 0.2655, 0.3192, 0.0159], ["O", "4g", 0.1544, 0.3933, 0.5977], ["O", "4g", 0.2258, 0.1254, 0.1341], ["O", "4g", 0.2825, 0.1329, 0.8878], ["O", "4g", 0.3466, 0.4079, 0.3876]], "relaxed_in": "r²SCAN+D4", "starting_structure": "a calculated one from the Materials Project", "before_relaxation": {"space_group": "P2/c", "cell": {"a": 5.073, "b": 6.027, "c": 11.146, "beta": 114.66}, "sites": [["Li", "2e", 0, 0.2273, 0.25], ["Yb", "2f", 0.5, 0.8395, 0.25], ["W", "4g", 0.2564, 0.3289, 0.0113], ["O", "4g", 0.1605, 0.3855, 0.5946], ["O", "4g", 0.2283, 0.1484, 0.1357], ["O", "4g", 0.2799, 0.1316, 0.8921], ["O", "4g", 0.3359, 0.4095, 0.3931]]}}, "values": {"volume_Å3_per_atom": 11.83, "density_g_per_cm3": 7.91, "formation_energy_eV_per_atom": -2.682, "band_gap_eV": 0.98, "least_direct_gap_eV": 0.99, "magnetic_order": "antiferromagnetic", "net_spin_moment_μB_per_formula_unit": 0.0, "largest_atomic_spin_moment_μB": 0.94}, "notes_on_the_results": {"notes": ["Relaxed LiYbW₂O₈: space group P2/c, 24 atoms in the primitive cell, 11.83 Å³ per atom, 7.91 g/cm³", "Neighbours: Li has 6 O (2 at 2.03, 2 at 2.09 and 2 at 2.63 Å) [LiO₆ octahedron, uneven bonds, angles 73 to 118°; 2 more O at 3.03 Å]. Yb has 6 O (2 at 2.18, 2 at 2.19 and 2 at 2.30 Å) [YbO₆ octahedron, angles 76 to 112°; 2 more O at 3.06 Å]. W has 6 O at 1.78 to 2.25 Å [WO₆ octahedron, uneven bonds, angles 72 to 104°]. O1 has 2 W at 1.97 and 2.07 Å and 1 Yb at 2.18 Å. O2 has 1 W at 1.78 Å, 1 Li at 2.09 Å and 1 Yb at 2.30 Å. O3 has 1 W at 1.79 Å, 1 Yb at 2.19 Å and 1 Li at 2.63 Å. O4 has 2 W at 1.84 and 2.25 Å and 1 Li at 2.03 Å. The shortest W–W distance is 3.26 Å, Li–W 3.34 Å, Li–Yb 3.46 Å and Yb–W 3.60 Å.", "DFT ends in this structure both from the starting structure and from a learned potential's guess.", "Formation energy: −2.682 eV per atom, from bcc Li (space group Im-3m), fcc Yb (space group Fm-3m), bcc W (space group Im-3m) and O₂ molecules.", "Magnetism: undecided, since the states that were compared may fill their orbitals differently. The results here are for the one that ends lowest, which is antiferromagnetic, with no net moment. Spins are opposed in all of the Yb–Yb pairs at 4.95 Å and in 1/4 at 5.83 Å. The spins form (1 0 −1) layers 2.5 Å apart, two up and two down. The moments within atomic spheres, whose radii are about 0.4 of each atom's shortest bond and so grow with it, are Yb ±0.94 μB.", "This is the lowest state found from 13 collinear starts. On the structure relaxed from parallel spins, rougher runs with fewer k-points give the states these energies in meV per Yb, by the share of Yb–Yb pairs that are opposed: this order (all at 4.95 Å, half at 5.80 Å and none at 5.86 Å), −13.8; none at 4.95 Å, half at 5.80 Å and all at 5.86 Å, −13.8; all at 4.95 Å, half at 5.80 Å and all at 5.86 Å, −13.7; none at 4.95 Å, half at 5.80 Å and none at 5.86 Å, −13.5; parallel, 0. With each relaxed and with the full k-points, this state lies 12.7 meV per Yb below parallel spins. The list leaves out further states, from −0.1 up.", "In our runs on such 4f spins, the parallel order and the best opposed one mostly lie within a few meV, so a difference this large probably comes from another filling of the 4f orbitals. It isn't counted as a coupling of the spins, and the order is in doubt.", "This order strains the crystal by up to 0.6% and shifts atoms by up to 0.03 Å, which is averaged out in the structure above.", "Band gap (r²SCAN+D4): 0.98 eV, indirect. The least direct gap is 0.99 eV. That is in the zone of the magnetic cell, which is twice as large as the crystal's primitive cell and folds its bands."], "on_the_method": {"caveats": ["In our runs on such 4f spins, the parallel order and the best opposed one mostly lie within a few meV, so a difference this large probably comes from another filling of the 4f orbitals. It isn't counted as a coupling of the spins, and the order is in doubt."]}}, "run_times": {"this_calculation": ["The learned potential PET-MAD, first guess at the structure, which DFT may not use (24 atoms): 14 s on 4 vCPUs (Intel Xeon).", "r²SCAN+D4 single point, 21 runs (spin-polarised): from 14 s (24 atoms, 48 k-points, light settings) to 5.4 min (48 atoms, 96 k-points) on 16 vCPUs, summing to 25 min.", "r²SCAN+D4 single point (24 atoms, 48 k-points, light settings): 28 s on 4 vCPUs (AMD EPYC).", "r²SCAN+D4 relaxation, 6 runs (spin-polarised): from 92 s (24 atoms, 36 k-points, 8 steps) to 10 min (48 atoms, 36 k-points, 9 steps) on 16 vCPUs, summing to 34 min.", "r²SCAN+D4 single point with band energies, 2 runs (48 atoms, 96 k-points, spin-polarised): 5.7 min (bands at 21 k-points) and 7.9 min (bands at 100 k-points) on 16 vCPUs (AMD EPYC).", "Together these used 19 vCPU-hours."]}}